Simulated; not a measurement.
{"property": "core-level binding energies and their shifts (XPS)", "surface": "hydroxylated monoclinic ZrO₂(-111), with 4.5 bridging OH per nm²", "species": "What this step leaves on the surface.", "step": "Surface group's replacement, on hydroxylated monoclinic ZrO₂(-111), with 4.5 bridging OH per nm²: aniline replaces a surface OH with NHPh, releasing H₂O", "equation": "OH* + aniline → NHPh* + H₂O", "notation": "A star marks what is bound to the surface.", "molecules": ["aniline", "H₂O, water"], "series": ["Core levels after a step on several surfaces: aniline replaces a surface OH with NHPh, releasing H₂O, changing the surface", "Core levels after a step on hydroxylated monoclinic ZrO₂(-111), with 4.5 bridging OH per nm²: HY replaces a surface OH with Y, releasing H₂O, changing the molecule HY"], "slab": "The slab was cut from the bulk crystal, with 3 trilayers, of which the lowest is held. Water was split on it, at places that were sought with the learned potential PET-MAD and ranked in r²SCAN+rVV10. Its back has the same ending, which is held too. Here its cell has 77 O, 36 Zr, 17 H, N and 6 C in all, on 1.33 nm², which makes 0.75 of the added species per nm². Every OH bridges two Zr, whereas half of those on the like face of HfO₂ are terminal, so the two differ in their sites as well as their cation.", "definition": "A binding energy is the energy that takes one electron out of that atom's core shell, with the other electrons relaxed and the nuclei held, as in the main line of an X-ray photoelectron spectrum (XPS). It counts from the clean face's vacuum level, with the substrate's own lines held where they are on the clean face, as spectra are aligned in practice. A measured spectrum counts from the sample's Fermi level, and so lies several eV lower, so it's the distances between the lines here, the substrate's included, that compare with one. A shift is this line less the other, so that a positive one is a higher binding energy. Its initial-state part is the change in the depth of the shell's Kohn–Sham level without a hole, and its final-state part is the rest, which is negative where the hole is better screened. Satellites, multiplets and vibrations are left out.", "method": "Plane-wave PAW DFT in VASP 6.6.1, in r²SCAN, HSE06 and PBEsol, all on that one structure, with a cutoff of 450 eV, real-space projectors, Gaussian smearing of 0.05 eV, the Γ point, and the Coulomb kernel cut off across the vacuum. The PAW files are O, Zr_sv, H, N_GW and C. Each energy is the difference of two self-consistent total energies, with and without the hole (ΔSCF). The hole is spherical and has no spin, and the rest of the core is frozen. The runs have no spin. The electron leaves the slab. Our own classical correction turns the thin slab, with a hole in every cell, into a thick solid with one hole. It treats the hole as a charge in a layered dielectric (after Komsa and Pasquarello, Phys. Rev. Lett. 110, 095505, 2013), whose permittivity is the slab's own answer to a field in r²SCAN. With a hole the bands' fillings are held, with few or no empty bands, so VASP's warnings of too few bands and of their order are expected. The energy is minimised until a step gains under 3 meV, or for at most 16 steps (twice, if those still gain over 30), in PBEsol from the ground state's orbitals, and then in each other functional from the last one's. That aims at the state which grows out of the ground state, though where the hole pulls an empty level down, electrons can drift into it. Charges are Bader's, from critic2, and count the hole's own. They're only a rough guide to a shift, since a hole makes its atom's basin swell, and the border between two atoms of one element moves easily. So a species' gain of Bader electrons overstates what the hole draws from the slab, most of all where its atom is bonded to the surface. A bond here is a distance within about 0.4 Å of the sum of two covalent radii.", "scale": "The calculation gives only differences, so each functional is made to match one measured line of each element, which no shift depends on: N 1s at 405.52 eV in NH3 gas (as given by Jana and Herbert, 2023); C 1s at 290.84 eV in CH4 gas (as given by Wang and Chong, 2025); Zr 3d5/2 at 178.8 eV from the Fermi level in zirconium (as given by the X-Ray Data Booklet), with HSE06 made to match r²SCAN on ZrCl4 gas instead; O 1s at 539.9 eV in H2O gas (as given by Ozaki et al., 2016). ", "known_errors": "Our lab check was on OH, water and small molecules on oxides, half of them on TiO₂. r²SCAN missed 14 measured shifts between two lines of one element in one sample by 0.30 eV on average, or 11% of their mean size (HSE06 by 0.31 eV and PBEsol by 0.29 eV), and by 1.1 at most, and had the right sign in 14 of the 14 of 0.2 eV or more. It missed 4 distances between lines of unlike elements by 0.34 eV on average, or 0.16% (HSE06 by 0.26 eV and PBEsol by 0.53 eV), and by 0.5 at most. That met our own marks. It had no case like this one, with such a species on this sort of substrate, so these values' errors may be larger. A transition metal's own line in a compound is less sure: r²SCAN missed 6 measured shifts of Ti, Cr, Fe and Co between gases by 0.45 eV on average, or 18% (HSE06 by 0.30 eV). The scale of Zr is set in a metallic crystal, and carries over to other materials less well. On such scales r²SCAN's binding energies of gases were off from measurements by -0.1 to +0.1 eV for Sn, -1.2 to -0.3 eV for Ti, -1.1 to -0.3 eV for Cr, +0.3 to +0.4 eV for Fe and +0.2 to +0.9 eV for Co (at most 0.3%), and no other element was tested. A distance between such a line and another element's has that error too, and shifts between like compounds should be surer. On the molecules by which we chose the PAW files, r²SCAN's shifts differed on average from those of all-electron PySCF, whose whole core relaxes, by 0.04 eV for N (1%; 8 molecules; 0.02 eV in the final-state part alone), 0.05 eV for C (1%; 10 molecules; 0.03 eV in the final-state part alone), 0.05 eV for Zr (2%; 4 molecules; 0.05 eV in the final-state part alone) and 0.03 eV for O (2%; 8 molecules; 0.05 eV in the final-state part alone). In tests on a few insulators and semiconductors, a line moved by 0.03 eV on average and 0.16 at most with the holes twice as far apart, at the same coverage (21 holes, in PBEsol); by 0.03 eV on average and 0.10 at most with a thicker slab (9 holes, in PBEsol); by 0.01 eV on average and 0.08 at most with a finer k-mesh (15 holes, in PBEsol); by 0.03 eV on average and 0.13 at most with a cutoff of 600 eV and exact projectors (9 holes, in r²SCAN). Between our thin slabs of one compound, the distance of the substrate's own lines from each other varies by up to about 0.4 eV (0.7 in SrTiO₃). No shift of a surface species from a free molecule was checked against measurements, and such a one also has the error of the face's vacuum level. The lines are for this coverage, and include the field of the species in the other cells. In three PBEsol tests outside metals, a quarter of the coverage moved a line by 0.14 to 0.37 eV, or 14 to 27% of the species' change to the vacuum level. A line also depends on its structure: bonds 0.02 Å shorter moved one molecule's Hf 4f by 0.22 eV.", "substrate": {"about": "Its own lines are of a hole on one atom near the clean slab's middle, which is only 5 Å under its outermost atoms, moved by their initial-state shifts to the mean of that element's atoms there.", "binding_energy_eV": {"Zr 3d5/2": {"r²SCAN": 186.1, "HSE06": 186.12, "PBEsol": 185.78}, "O 1s": {"r²SCAN": 534.66, "HSE06": 534.63, "PBEsol": 534.83}}, "standard_deviation_of_those_atoms'_levels_in_r²SCAN_eV": {"Zr": 0.05, "O": 0.22}, "electronic_permittivity_in_the_slab's_middle_in_r²SCAN": 4.9, "change_of_the_vacuum_level_from_the_clean_face's_in_r²SCAN_eV": -0.01}, "lines": [{"line": "N 1s", "atom": "N1", "which_is": "N in C6H6N, bonded to H and C, and to Zr of the surface", "atoms_like_it_with_itself": 1, "bond_lengths_ang": {"H": [1.02], "C": [1.38], "surface Zr": [2.17]}, "height_over_the_clean_face's_outermost_heavy_atom_ang": 0.5, "binding_energy_eV": {"r²SCAN": 401.98, "HSE06": 401.98, "PBEsol": 402.09}, "shifts": [{"from": "free aniline's N bonded to 2 H and C", "eV": {"r²SCAN": -3.31, "HSE06": -3.3, "PBEsol": -3.22}, "initial-state_part_in_r²SCAN_eV": -1.09, "final-state_part_in_r²SCAN_eV": -2.22}], "in_r²SCAN": {"bader_charge_without_and_with_the_hole_e": [-1.38, -1.29], "species'_gain_of_bader_electrons_with_the_hole": 0.26, "correction_for_the_hole's_images_already_included_eV": 2.53}}, {"line": "C 1s", "atom": "C2", "which_is": "C in C6H6N, bonded to H and 2 C, and to Zr of the surface", "atoms_like_it_with_itself": 1, "bond_lengths_ang": {"H": [1.08], "C": [1.39, 1.41], "surface Zr": [2.82]}, "height_over_the_clean_face's_outermost_heavy_atom_ang": 1.0, "binding_energy_eV": {"r²SCAN": 288.46, "HSE06": 288.51, "PBEsol": 288.56}, "shifts": [{"from": "free aniline's C bonded to H and 2 C (the mean of 2 such atoms, at 289.86 eV in r²SCAN)", "eV": {"r²SCAN": -1.4, "HSE06": -1.4, "PBEsol": -1.4}, "initial-state_part_in_r²SCAN_eV": -0.05, "final-state_part_in_r²SCAN_eV": -1.35}], "in_r²SCAN": {"bader_charge_without_and_with_the_hole_e": [-0.15, -1.31], "species'_gain_of_bader_electrons_with_the_hole": 0.19, "correction_for_the_hole's_images_already_included_eV": 2.63}}, {"line": "C 1s", "atom": "C3", "which_is": "C in C6H6N, bonded to N and 2 C", "atoms_like_it_with_itself": 1, "bond_lengths_ang": {"N": [1.38], "C": [1.41, 1.41]}, "height_over_the_clean_face's_outermost_heavy_atom_ang": 1.2, "binding_energy_eV": {"r²SCAN": 289.99, "HSE06": 290.09, "PBEsol": 290.02}, "shifts": [{"from": "free aniline's C bonded to N and 2 C", "eV": {"r²SCAN": -1.35, "HSE06": -1.32, "PBEsol": -1.38}, "initial-state_part_in_r²SCAN_eV": 0.05, "final-state_part_in_r²SCAN_eV": -1.4}], "in_r²SCAN": {"bader_charge_without_and_with_the_hole_e": [0.46, -0.8], "species'_gain_of_bader_electrons_with_the_hole": 0.19, "correction_for_the_hole's_images_already_included_eV": 2.65}}, {"line": "C 1s", "atom": "C4", "which_is": "C in C6H6N, bonded to H and 2 C", "atoms_like_it_with_itself": 4, "bond_lengths_ang": {"H": [1.09], "C": [1.39, 1.41]}, "height_over_the_clean_face's_outermost_heavy_atom_ang": 2.0, "binding_energy_eV": {"r²SCAN": 288.78, "HSE06": 288.82, "PBEsol": 288.86}, "shifts": [{"from": "free aniline's C bonded to H and 2 C (the mean of 2 such atoms, at 289.86 eV in r²SCAN)", "eV": {"r²SCAN": -1.08, "HSE06": -1.09, "PBEsol": -1.09}, "initial-state_part_in_r²SCAN_eV": 0.23, "final-state_part_in_r²SCAN_eV": -1.31}], "in_r²SCAN": {"bader_charge_without_and_with_the_hole_e": [-0.13, -1.25], "species'_gain_of_bader_electrons_with_the_hole": 0.18, "range_of_the_like_atoms'_initial-state_shifts_from_this_one_eV": [-0.12, 0.22], "correction_for_the_hole's_images_already_included_eV": 2.71}}, {"line": "Zr 3d5/2", "atom": "Zr5", "which_is": "surface Zr bonded to 6 O, and to N of the species", "atoms_like_it_with_itself": 1, "bond_lengths_ang": {"O": [2.09, 2.13, 2.14, 2.21, 2.23, 2.35], "species N": [2.17]}, "height_over_the_clean_face's_outermost_heavy_atom_ang": -1.7, "binding_energy_eV": {"r²SCAN": 185.77, "HSE06": 185.77, "PBEsol": 185.46}, "shifts": [{"from": "the substrate's own line", "eV": {"r²SCAN": -0.34, "HSE06": -0.35, "PBEsol": -0.32}, "initial-state_part_in_r²SCAN_eV": -0.29, "final-state_part_in_r²SCAN_eV": -0.05}], "in_r²SCAN": {"bader_charge_without_and_with_the_hole_e": [2.61, 2.62], "correction_for_the_hole's_images_already_included_eV": 2.35}}, {"line": "Zr 3d5/2", "atom": "Zr6", "which_is": "surface Zr bonded to 6 O, and to C of the species", "atoms_like_it_with_itself": 1, "bond_lengths_ang": {"O": [2.01, 2.07, 2.1, 2.11, 2.17, 2.29], "species C": [2.82]}, "height_over_the_clean_face's_outermost_heavy_atom_ang": -1.6, "binding_energy_eV": {"r²SCAN": 185.76, "HSE06": 185.76, "PBEsol": 185.47}, "shifts": [{"from": "the substrate's own line", "eV": {"r²SCAN": -0.34, "HSE06": -0.36, "PBEsol": -0.31}, "initial-state_part_in_r²SCAN_eV": -0.37, "final-state_part_in_r²SCAN_eV": 0.03}], "in_r²SCAN": {"bader_charge_without_and_with_the_hole_e": [2.62, 2.65], "correction_for_the_hole's_images_already_included_eV": 2.29}}, {"line": "Zr 3d5/2", "atom": "Zr7", "which_is": "surface Zr bonded to 6 O", "atoms_like_it_with_itself": 1, "bond_lengths_ang": {"O": [1.97, 2.15, 2.16, 2.19, 2.19, 2.2]}, "height_over_the_clean_face's_outermost_heavy_atom_ang": -1.3, "binding_energy_eV": {"r²SCAN": 186.48, "HSE06": 186.55, "PBEsol": 186.14}, "shifts": [{"from": "the substrate's own line", "eV": {"r²SCAN": 0.37, "HSE06": 0.42, "PBEsol": 0.36}, "initial-state_part_in_r²SCAN_eV": 0.3, "final-state_part_in_r²SCAN_eV": 0.07}], "in_r²SCAN": {"bader_charge_without_and_with_the_hole_e": [2.65, 2.67], "correction_for_the_hole's_images_already_included_eV": 2.26}}], "agreement_of_the_functionals": {"shifts_whose_sign_they_agree_on": 7, "shifts_whose_sign_they_disagree_on": 0, "their_mean_span": "0.04 eV, or 4% of the shifts' mean size"}, "clean_face's_top_atoms'_binding_energies_in_r²SCAN_eV": ["Zr bonded to 7 O, 1.2 Å deep: 186.55", "Zr bonded to 6 O, 1.7 Å deep: 185.88", "Zr bonded to 7 O, 2.0 Å deep: 186.24"], "structure": {"about": "In Å, with z along the outward normal. The atoms with lines are numbered, and the rest of the species and the slab's nearest atoms follow.", "cell_ang": [[11.97, 0.0, 0.0], [-4.981, 11.115, 0.0], [0.0, 0.0, 24.0]], "atoms": ["N1 0.00 0.00 0.00", "C2 -2.01 1.26 0.52", "C3 -1.19 0.11 0.69", "C4 -1.69 -0.90 1.53", "Zr5 0.16 -0.14 -2.16", "Zr6 -2.97 1.07 -2.13", "Zr7 3.21 1.36 -1.85", "C -2.94 -0.80 2.12", "C -3.75 0.32 1.92", "C -3.26 1.35 1.13", "H 0.66 -0.60 0.48", "H -1.08 -1.78 1.73", "H -3.30 -1.61 2.75", "H -4.72 0.39 2.38", "H -3.83 2.27 0.99", "H -1.60 2.12 0.01", "O 4.24 0.67 -3.38", "O -3.01 0.74 -4.11", "O -3.35 3.07 -1.81", "O -1.82 -0.77 -1.99", "O -4.25 -0.44 -1.41", "O -0.96 1.68 -2.28", "O 0.59 -2.11 -2.84", "O 1.43 1.43 -3.06", "O 2.25 -0.55 -1.53", "H -0.98 -2.60 -0.29", "O 4.65 3.00 -1.68", "O 2.11 3.21 -1.39", "O 4.87 0.37 -0.79", "O -0.85 4.11 -0.79", "O -5.10 1.56 -2.83", "O -0.23 -0.20 -4.48", "H 5.41 0.98 -0.27", "H -0.34 4.60 -0.13", "O -4.48 4.67 -0.49", "O -1.48 -3.27 -0.78", "Zr 0.30 3.28 -2.49", "Zr -5.98 -0.43 -2.52", "Zr -4.75 1.68 -4.94", "Zr 3.38 4.77 -2.13"]}, "run_times": ["the ground state of a slab in VASP, in PBEsol and then r²SCAN and then HSE06, with its answer to a field (137 atoms): 3,520 s on 16 vCPUs (Intel Xeon).", "a core hole of a slab in VASP, in PBEsol and then r²SCAN and then HSE06, 7 runs (137 atoms): 1,565 to 2,628 s each on 16 vCPUs (AMD EPYC)."]}